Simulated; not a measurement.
{"guest": "Zn", "face": "Ti(0001)", "about": "Zn in place of Ti, from the face inwards. That bears on whether it gathers at the face of a growing film of Ti, or is buried in it.", "method": "Plane-wave PAW DFT in VASP 6.6.1, with its usual datasets at 450 eV. rev-vdW-DF2 made the structures, from the proposals of the learned potential PET-MAD. RPBE, BEEF-vdW and r²SCAN+rVV10 are single points on those, with all lengths scaled to each one's own lattice. The face is an ideal one, in a small cell with no other defect, and energies are electronic unless they say otherwise. The slab is Ti42, 11.5 Å thick with its lowest 14 atoms held, in a cell of 0.51 nm² by 25 Å. Its k-mesh is 3×3 for structures and 5×5 for energies, which are extrapolated from a Gaussian smearing of 0.2 eV, and have a dipole correction. The slab's runs have no spin, and each state was tested for a magnet from one start in rev-vdW-DF2. Against rev-vdW-DF2's, lengths are +1.8% in RPBE, +0.7% in BEEF-vdW, +0.6% in r²SCAN+rVV10. The guest is counted from solid Zn, and the atom that it replaces from solid Ti.", "search": "One Ti atom was replaced in each of 3 of its planes. At each site, PET-MAD relaxed 32 starts up to 1.5 Å off the site, and DFT the lowest one or two that stayed within 2.4 Å of it and left the other atoms on theirs. Any structure in which whole planes of the film had slid was set aside, even if lower, since these values are for the unfaulted film. The guest may be lower between the atoms, on top of the face, or where a neighbour has filled the site, none of which is sought here, and nor is any barrier.", "known_errors": ["Our check against measurements, mostly quoted ones, had only lone atoms in pure metals, with no halogen and only two on a lattice site. It added the interstitials' zero-point energies. For the deepest H's energy against the enthalpy of solution in the bulk, in 14 cases (H), rev-vdW-DF2 was off by a mean 0.11 eV (24% of their mean size), and by 21% in the changes between them, which met our mark. The first figure is 42% in RPBE, 52% in BEEF-vdW and 23% in r²SCAN+rVV10. For the face's state against the deepest, beside the enthalpy of segregation, in 15 cases (C, S, Si and H), rev-vdW-DF2 was off by a mean 0.29 eV (23% of their mean size), and by 56% in the changes between them, which missed our mark. The first figure is 25% in RPBE, 25% in BEEF-vdW and 30% in r²SCAN+rVV10. Those on a lattice site were off by 0.70 eV (50%) and 0.75 eV (79%), against measurements that we had marked beforehand as weak.", "In random samples, the differences between a case's states and tops moved by a mean 0.01 eV (1% of their mean size) and at most 0.10 eV, in 174 cases, with two more k-points each way in rev-vdW-DF2. Lone atoms' formation energies then moved by a mean 0.01 eV (1% of their mean size) and at most 0.14 eV, in 171 cases. The Bader charges' grid wasn't tested.", "Our DFT code, a second code with its own datasets, differed on the energies between states and tops by a mean 0.02 eV (1% of their mean size) and at most 0.14 eV, in 122 cases, and in r²SCAN+rVV10 by a mean 0.02 eV (1% of their mean size) and at most 0.15 eV, in 122 cases. It didn't repeat the formation energies.", "On lattice sites, a larger slab moved those differences in rev-vdW-DF2 by a mean 0.11 eV (13% of their mean size) and at most 0.53 eV, in 18 cases, and the formation energies by a mean 0.09 eV (5% of their mean size) and at most 0.59 eV, in 20 cases.", "Between the atoms, a larger slab moved those differences in rev-vdW-DF2 by a mean 0.08 eV (4% of their mean size) and at most 0.37 eV, in 9 cases, and the formation energies by a mean 0.05 eV (4% of their mean size) and at most 0.20 eV, in 9 cases.", "With three times the starts, on the same potential, 1 of 119 states and 1 of 15 tops were new or over 0.05 eV lower."], "sites": [{"site_under_the_outermost_atoms_Å": 0.0, "the_guest_lies": "in the site", "formation_energy_eV": {"rev-vdW-DF2": -0.88, "RPBE": -0.85, "BEEF-vdW": -0.91, "r²SCAN+rVV10": -0.94, "range": "0.09 eV, 10% of their mean size", "signs": "agree"}, "energy_over_that_at_4.5_Å_eV": {"rev-vdW-DF2": -0.47, "RPBE": -0.53, "BEEF-vdW": -0.58, "r²SCAN+rVV10": -0.54, "range": "0.11 eV, 21% of their mean size", "signs": "agree"}, "in_rev-vdW-DF2": {"move_off_the_site_Å": 0.12, "height_over_the_clean_face's_outermost_atoms_Å": 0.12, "nearest_neighbours_Å": {"Ti": [2.82, 2.82, 2.82, 2.92, 2.92, 2.93, 2.94, 2.94, 2.94]}, "bader_charge_e": -0.94, "largest_move_of_a_film_atom_Å": 0.1, "it_and_its_neighbours_Å": "Zn 0.00 0.00 0.12; Ti -0.55 1.59 -2.14; Ti 1.65 -0.32 -2.14; Ti -1.10 -1.27 -2.14; Ti 2.75 0.98 -0.03; Ti -2.23 1.89 -0.03; Ti -0.53 -2.87 -0.03; Ti -2.78 -0.93 -0.04; Ti 0.59 2.87 -0.05; Ti 2.19 -1.95 -0.05"}}, {"site_under_the_outermost_atoms_Å": 2.2, "the_guest_lies": "in the site", "formation_energy_eV": {"rev-vdW-DF2": -0.23, "RPBE": -0.13, "BEEF-vdW": -0.16, "r²SCAN+rVV10": -0.24, "range": "0.11 eV, 58% of their mean size", "signs": "agree"}, "energy_over_that_at_4.5_Å_eV": {"rev-vdW-DF2": 0.18, "RPBE": 0.19, "BEEF-vdW": 0.18, "r²SCAN+rVV10": 0.16, "range": "0.03 eV, 17% of their mean size", "signs": "agree"}, "in_rev-vdW-DF2": {"move_off_the_site_Å": 0.13, "height_over_the_clean_face's_outermost_atoms_Å": -2.3, "nearest_neighbours_Å": {"Ti": [2.73, 2.74, 2.74, 2.79, 2.79, 2.79, 2.86, 2.86, 2.86, 2.9, 2.9, 2.91]}, "bader_charge_e": -1.1, "largest_move_of_a_film_atom_Å": 0.13, "it_and_its_neighbours_Å": "Zn 0.00 0.00 -2.30; Ti -1.55 0.32 -0.07; Ti 1.05 1.19 -0.07; Ti 0.50 -1.51 -0.07; Ti -1.63 0.30 -4.53; Ti 0.56 -1.56 -4.54; Ti 1.08 1.27 -4.53; Ti -2.12 1.92 -2.20; Ti -0.60 -2.80 -2.20; Ti 2.72 0.88 -2.20; Ti 2.19 -1.90 -2.15; Ti -2.74 -0.95 -2.15; Ti 0.55 2.85 -2.15"}}, {"site_under_the_outermost_atoms_Å": 4.5, "the_guest_lies": "in the site", "formation_energy_eV": {"rev-vdW-DF2": -0.42, "RPBE": -0.32, "BEEF-vdW": -0.33, "r²SCAN+rVV10": -0.4, "range": "0.10 eV, 27% of their mean size", "signs": "agree"}, "in_rev-vdW-DF2": {"move_off_the_site_Å": 0.02, "height_over_the_clean_face's_outermost_atoms_Å": -4.51, "nearest_neighbours_Å": {"Ti": [2.82, 2.82, 2.83, 2.83, 2.83, 2.83, 2.89, 2.89, 2.89, 2.91, 2.91, 2.91]}, "bader_charge_e": -1.17, "largest_move_of_a_film_atom_Å": 0.07, "it_and_its_neighbours_Å": "Zn 0.00 0.00 -4.51; Ti 1.62 -0.32 -2.22; Ti 1.61 -0.32 -6.81; Ti -1.08 -1.24 -6.81; Ti -0.54 1.56 -2.22; Ti -0.53 1.56 -6.81; Ti -1.09 -1.24 -2.22; Ti 2.71 0.99 -4.55; Ti -0.51 -2.84 -4.55; Ti -2.21 1.86 -4.55; Ti 2.17 -1.94 -4.56; Ti 0.59 2.85 -4.56; Ti -2.76 -0.91 -4.56"}}], "doubts": ["Some of these results are doubtful; see the notes after them."], "notes_on_the_results": {"doubts": ["The clean slab is 0.02 eV lower with spin in rev-vdW-DF2, with a moment of 5.1 μB. Every method's energy includes that gain, and the structure wasn't relaxed with it."]}, "run_times": ["rev-vdW-DF2 single points on a crystal at several volumes in VASP, 2 runs (2 atoms): 471 to 539 s each on 16 vCPUs (AMD EPYC).", "RPBE single points on a crystal at several volumes in VASP, 2 runs (2 atoms): 47 to 63 s each on 16 vCPUs (AMD EPYC).", "BEEF-vdW single points on a crystal at several volumes in VASP, 2 runs (2 atoms): 263 to 542 s each on 16 vCPUs (AMD EPYC, Intel Xeon).", "r²SCAN+rVV10 single points on a crystal at several volumes in VASP, 2 runs (2 atoms): 160 to 166 s each on 16 vCPUs (AMD EPYC).", "a search with the learned potential PET-MAD, 4 runs (42 atoms): 29 to 48 s each on 16 vCPUs (AMD EPYC).", "rev-vdW-DF2 relaxation of a slab in VASP, with the learned potential PET-MAD choosing the steps, 5 runs (42 atoms): 1,529 to 2,808 s each on 16 vCPUs (AMD EPYC, Intel Xeon).", "rev-vdW-DF2 single point on a slab in VASP, with Bader's charges by critic2, 4 runs (42 atoms): 3,262 to 4,870 s each on 16 vCPUs (AMD EPYC).", "RPBE, BEEF-vdW and r²SCAN+rVV10 single points on a slab in VASP, 4 runs (42 atoms): 5,104 to 22,561 s each on 16 vCPUs (AMD EPYC, Intel Xeon).", "rev-vdW-DF2 test for spin in VASP, 4 runs (42 atoms): 7,515 to 12,182 s each on 16 vCPUs (AMD EPYC)."]}